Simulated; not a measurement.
{"formula": "Ta5V", "space_group": "Cmmm", "property": "magnetic ground state among collinear orders", "method": {"name": "r²SCAN", "program": "dft", "known_error": "On metals of V to Ni other than oxides and halides in our tests, it told rightly whether a magnet has a net moment or is an antiferromagnet in 82 of 96, made strong magnets' net moments 14% too large on average, and gave moments to 13 of 22 that have no magnetic order. Its competing phases and elements may have used any of our builds. Put on one zero, their energies agreed within 0.13 meV per atom in nine of ten, but about one magnetic run in fifty ended in another state."}, "notes": ["The moments are spins alone, and a site's is that within a sphere whose radius is about 0.4 of its atom's shortest bond.", "The values with spin–orbit coupling rest on a further run, with no atom moved and the spins started along c. All the others leave it out.", "Plain r²SCAN's moments in the antiferromagnetic metals that we tested were about right where the measured ones are large, but 1 to 2 μB too high where those are about 2 μB or less. Plain r²SCAN also gives moments, small or large, to many metals that have no magnetic order."], "caution": "Some of these results are doubtful; see the notes after them.", "structure": {"cell": {"a": 4.633, "b": 13.809, "c": 3.28}, "sites": [["Ta", "2a", 0, 0, 0], ["Ta", "4i", 0, 0.3376, 0], ["Ta", "4j", 0, 0.1657, 0.5], ["V", "2c", 0.5, 0, 0.5]], "relaxed_in": "r²SCAN", "starting_structure": "a calculated one from the Alexandria database"}, "values": {"magnetic_order": "antiferromagnetic", "kind_of_order_is_decided_in_this_method": true, "net_moment_μB_per_formula_unit": 0.0, "site_moments_μB": {"V": [1.55, -1.55]}, "with_spin_orbit": {"sizes_of_spin_moments_μB": {"V": 1.53}}, "without_it_on_the_same_k_points": {"sizes_of_spin_moments_μB": {"V": 1.53}}, "list_of_orders": [{"order": "the ground state's order (spins opposed in all of the V–V pairs at 3.28 Å, all at 4.61 Å and half at 7.29 Å)", "energy_meV_per_magnetic_atom": -51}, {"order": "spins opposed in all of the V–V pairs at 3.28 Å, none at 4.61 Å and none at 7.29 Å", "energy_meV_per_magnetic_atom": -46}, {"order": "spins opposed in all of the V–V pairs at 3.28 Å, none at 4.61 Å and all at 7.29 Å", "energy_meV_per_magnetic_atom": -35}, {"order": "spins opposed in half of the V–V pairs at 3.28 Å, none at 4.61 Å and none at 7.29 Å", "energy_meV_per_magnetic_atom": -31}, {"order": "parallel spins", "energy_meV_per_magnetic_atom": 0}]}, "ground_state": {"method": "r²SCAN", "program": "dft", "energy_above_hull_meV_per_atom": 56}, "notes_on_the_results": {"notes": ["By their coarse meshes of k-points, the list's energies can be several meV off.", "Spins are opposed in all of the V–V pairs at 3.28 Å and in all at 4.63 Å. The spins form alternating (111) layers, 2.6 Å apart.", "This is the lowest state found from nine collinear starts. The list's distances and energies, per V, are from rougher runs with fewer k-points, on the structure relaxed from parallel spins. With the two compared states relaxed and with the full k-points, this state lies 54 meV per V below parallel spins. The list leaves out further states, from −6.7 up."]}}